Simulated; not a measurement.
{"step": "AlH(CH3)2I* + Cu* → AlH(CH3)I* + Cu(CH3)*", "face": "θ-CuAl₂(001)", "about": "Part of a network of reactions for the thermal atomic layer deposition of CuAl2 on itself. The slab was cut from the crystal at rev-vdW-DF2's lattice (a = 6.044, c = 4.870 Å), and is 7.1 Å thick, with its lowest 55% of atoms held and Al outermost. In rev-vdW-DF2 it had the lowest surface energy of 29 endings of 9 low-index faces that aren't polar, each in its smallest cell, at chemical potentials midway between those of the film's equilibria with its two neighbouring solids. In rev-vdW-DF2's tests of this slab with Cl, CO and an adatom, a finer k-mesh than the energies' moved an energy of adsorption by up to 0.07 eV (5.8%), a wider cell (where the site was the same) by 0.02 eV (1.8%), and more held layers by 0.10 eV (8.0%), where the percentages are of those energies' mean size. The film is taken to be this form of the crystal, though it may grow in another, or be amorphous.", "method": "Plane-wave PAW DFT in our DFT code. rev-vdW-DF2 made the structures and vibrations, from starts that learned potentials proposed, and r²SCAN+rVV10, optB88-vdW and RPBE are single points on those structures. optB88-vdW is close kin to rev-vdW-DF2, so their agreement shows little, and RPBE has no dispersion, so it binds large fragments too weakly. A star marks what is adsorbed. Each fragment is alone in its cell on a clean face, where a film that grows is crowded and rough. Energies are electronic, with no zero-point energy unless they say so. The slab is Al64Cu24, with its lowest 48 atoms held, in a cell of 1.46 nm² by 25 Å, with a dipole correction. Its k-mesh is 3×3 for structures and 3×3 for energies, which are extrapolated from a Gaussian smearing of 0.2 eV. Each energy had a search for lower electronic states. rev-vdW-DF2's also tested for a magnet, and the other methods have spin only where it found one. Wavenumbers are with the slab held still, so by the reduced mass the stretch of a bond to one of its atoms is too low, by up to about half where that atom is much the lighter. Reactants and products are each at their lowest found, and apart, from runs that aren't among those timed here. Atoms count as bonded within 1.22 times the sum of their covalent radii plus 0.1 Å, and hollows of different stacking aren't told apart.", "search": "The learned potential PET-MAD began 18 scans and 40 guesses with the bonds half made, and refined the lowest, which it also tried at 24 other places. Another learned potential climbed from 32 copies of the lowest tops. DFT tried 4 of the lowest paths, and a lower one may exist. Moves between sites and conformers are taken to be faster than the step. One calculator jumped between all these structures, which is the likely cause of any warning on its trajectory's energy.", "known_errors": ["Against 15 barriers of small molecules on Ru, Rh, Ir and NiAl, derived from measurements (three are those of functionals that match molecular beams, one of them RPBE), the mean absolute error was 0.41 eV (46% of the mean size) in rev-vdW-DF2, 0.50 (55%) in r²SCAN+rVV10, 0.35 (39%) in optB88-vdW and 0.16 (18%) in RPBE. On average rev-vdW-DF2 put the 7 from the gas 0.56 eV (77%) too low, the 5 splittings on the surface 0.29 eV (31%) too low and the 3 recombinations 0.28 eV (22%) too high. In rev-vdW-DF2, 29 differences between them of over 0.2 eV (0.87 on average) were 58% off, and 86% had the right sign. So rev-vdW-DF2 missed our pass mark (0.2 eV and 25%, with differences under 50% off and 85% right in sign). RPBE met it. Trends between faces are barely tested. No measured case had a halogen, a precursor or a large ligand, or was on Mo or a silicide.", "In all 26 whole reactions that were checked against tabulated enthalpies (of metal halides, carbonyls and RuO₄), all four methods put the way from the gaseous precursor to the film too far uphill, by a mean 1.6 to 1.9 eV a molecule (47% to 57% of the mean size). Their spread doesn't show this error, and how it's shared among the steps is unknown.", "A random 162 steps were searched again on PET-MAD alone, about three times as hard and from another seed. In rev-vdW-DF2 its top was over 0.1 eV lower (about 14% of a typical barrier) in 24, and that much higher in 11. Only 10 of the lower ones were converged saddles that lead to the products, and those were at most 0.5 eV lower.", "As a test of the program alone, VASP made r²SCAN+rVV10 single points on the same structures for 1099 steps of smaller fragments without spin. Its barriers differed from our DFT code's by a mean 0.004 eV (0.6% of their mean size), and by at most 0.03."], "outcome": "The top is a saddle that was converged on DFT's forces, with a negative curvature along its mode. DFT relaxations from its two sides gave the structures before and after it. Those could stop at 0.05 eV/Å, so either may be a shelf and no true minimum. It's the highest point of a path of several stages, not all of which DFT followed.", "top_above_the_reactants_eV": {"rev-vdW-DF2": 0.55, "r²SCAN+rVV10": 0.65, "optB88-vdW": 0.61, "RPBE": 0.52, "range": "0.13 eV, 22% of their mean size (0.10 eV without RPBE)"}, "reaction_energy_eV": {"rev-vdW-DF2": -0.04, "r²SCAN+rVV10": -0.01, "optB88-vdW": 0.09, "RPBE": -0.12, "range": "0.21 eV, of values near zero (0.13 eV without RPBE)", "signs": "differ"}, "rates": {"about": "By transition-state theory, at kT/h over the highest in free energy of the top and the two sides, with no tunnelling, diffusion or count of equivalent paths. Where two fragments meet, a constant is per site, and is to be multiplied by both coverages. The adsorbate's atoms vibrate harmonically on a rigid slab, with imaginary modes and those under 50 cm⁻¹ raised to that, which understates the entropy of what is loosely bound.", "°C": [200, 300, 400], "forward": {"rev-vdW-DF2_zero_point_change_to_the_top_eV": -0.02, "rev-vdW-DF2_prefactor_over_the_top_at_300_°C_per_s": "1.3e+12", "log10_rate_constant_per_s": {"rev-vdW-DF2": [6.4, 7.4, 8.1], "r²SCAN+rVV10": [5.4, 6.6, 7.4], "optB88-vdW": [5.9, 6.9, 7.7], "RPBE": [6.8, 7.7, 8.4], "range": [1.4, 1.1, 1.0], "range_without_RPBE": [1.0, 0.8, 0.7]}}, "backward": {"rev-vdW-DF2_zero_point_change_to_the_top_eV": 0.0, "rev-vdW-DF2_prefactor_over_the_top_at_300_°C_per_s": "2.0e+11", "log10_rate_constant_per_s": {"rev-vdW-DF2": [5.0, 6.1, 6.8], "r²SCAN+rVV10": [4.3, 5.5, 6.3], "optB88-vdW": [5.8, 6.7, 7.4], "RPBE": [4.5, 5.7, 6.5], "range": [1.5, 1.2, 1.1], "range_without_RPBE": [1.5, 1.2, 1.1]}}}, "in_rev-vdW-DF2": {"apart": {"AlH(CH3)2I*": "H to 1 Al; I to 1 Al", "Cu*": "Cu to 4 Al and 2 Cu", "AlH(CH3)I*": "Al to 2 Al; H to 1 Al; I to 1 Al", "Cu(CH3)*": "Cu to 4 Al and 1 Cu"}, "along_the_path": {"before": {"eV_against_the_top_on_the_structures_mesh": -0.36, "parting_Al1–C2_Å": 1.96, "forming_C2–Cu12_Å": 4.03, "bonded": "H to 1 Al; Cu to 3 Al"}, "top": {"eV_against_the_top_on_the_structures_mesh": 0.0, "parting_Al1–C2_Å": 2.03, "forming_C2–Cu12_Å": 2.26, "bonded": "H to 1 Al; Cu to 3 Al"}, "after": {"eV_against_the_top_on_the_structures_mesh": -0.18, "parting_Al1–C2_Å": 2.06, "forming_C2–Cu12_Å": 2.15, "bonded": "H to 1 Al; I to 1 Al; Cu to 3 Al"}}, "at_the_top": {"bonds_to_the_slab_Å": {"H10–Al(s)": [1.77], "Cu12–Al(s)": [2.45, 2.46, 2.58]}, "own_bonds_Å": {"Al1–C2": 2.03, "Al1–C6": 1.96, "Al1–H10": 1.7, "Al1–I11": 2.62, "Al1–Cu12": 2.59, "C2–Cu12": 2.26, "I11–Cu12": 3.08}, "bader_charge_e": -1.35, "bader_charges_e": {"Al1": 2.23, "C2": -0.71, "C6": -0.71, "I11": -0.67, "Cu12": -0.71}, "work_function_eV": {"clean": 4.06, "with_it": 4.08}, "largest_move_of_a_slab_atom_Å": 0.36, "wavenumbers_cm-1": "21i 23 39 44 77 92 101 104 110 138 157 171 206 243 265 493 509 570 620 649 662 694 873 1179 1223 1358 1396 1401 1403 1609 2818 2922 2934 2990 3004 3015", "structure_Å": "Al1 0.00 0.00 3.36; C2 1.10 -1.67 3.75; H3 0.44 -2.54 3.59; H4 2.12 -2.01 3.45; H5 1.21 -1.51 4.84; C6 -1.61 0.20 4.46; H7 -2.29 -0.65 4.30; H8 -1.37 0.24 5.53; H9 -2.15 1.11 4.19; H10 -0.53 0.10 1.75; I11 1.72 1.98 3.42; Cu12 2.04 -0.70 1.94; Al(s) 0.22 -0.20 0.18; Al(s) 2.23 -2.16 -0.02; Al(s) 3.23 0.63 0.24"}}, "doubts": ["Some of these results are doubtful; see the notes after them."], "notes_on_the_results": {"doubts": ["Cu* moves distant atoms of the slab by up to 0.63 Å, so its energy may include a change of the face itself."]}, "run_times": ["a search for a fragment's poses with the learned potential PET-MAD (99 atoms): 625 s on 16 vCPUs (AMD EPYC).", "a search for a step's saddles with the learned potential PET-MAD (100 atoms): 2,532 s on 16 vCPUs (Intel Xeon).", "rev-vdW-DF2 search for a saddle and its ends in our DFT code, with the learned potential PET-MAD choosing the steps, 2 runs (100 atoms): 1,168 to 2,531 s each on 16 vCPUs (AMD EPYC).", "rev-vdW-DF2 relaxation of a slab in our DFT code (88 atoms): 45 s on 16 vCPUs (AMD EPYC).", "rev-vdW-DF2 single point on a slab in our DFT code, with a search for lower electronic states, 3 runs (88 to 100 atoms): 29 to 384 s each on 16 vCPUs (AMD EPYC).", "r²SCAN+rVV10 single point on a slab in our DFT code, with a search for lower electronic states, 2 runs (88 to 100 atoms): 112 to 215 s each on 16 vCPUs (AMD EPYC).", "optB88-vdW single point on a slab in our DFT code, with a search for lower electronic states, 2 runs (88 to 100 atoms): 32 to 79 s each on 16 vCPUs (AMD EPYC).", "RPBE single point on a slab in our DFT code, with a search for lower electronic states, 2 runs (88 to 100 atoms): 34 to 76 s each on 16 vCPUs (AMD EPYC).", "searches for saddles and their ends with a learned potential, and not DFT (100 atoms): 10 s on one shared H100.", "rev-vdW-DF2 force constants of an adsorbate by finite differences in our DFT code, 2 runs (100 atoms): 1,169 to 1,206 s each on 16 vCPUs (AMD EPYC)."]}